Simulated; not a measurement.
{"formula": "GdFeO3", "space_group": "Pnma", "property": "relaxed structure and ground state", "method": {"name": "r²SCAN", "program": "dft", "in_general": "The crystal is relaxed with density functional theory in a plane-wave PAW code, using r²SCAN, a meta-GGA functional, with spin. DFT starts from a learned potential's guess (PET-MAD or PET-OMat) where that lies near the starting structure, and from the starting structure too where the guess goes far. A few collinear magnetic orders are tried wherever a moment survives, and the relaxation keeps the starting symmetry unless such an order lowers it. All this is at 0 K, for perfectly ordered crystals, without zero-point energy, spin–orbit coupling, a Hubbard U or long-range dispersion forces."}, "structure": {"cell": {"a": 5.617, "b": 7.657, "c": 5.332}, "sites": [["Gd", "4c", 0.0651, 0.25, 0.4831], ["Fe", "4a", 0, 0, 0], ["O", "4c", 0.4665, 0.25, 0.6027], ["O", "8d", 0.1984, 0.5533, 0.6967]], "relaxed_in": "r²SCAN", "starting_structure": "a measured one from the Crystallography Open Database", "before_relaxation": {"space_group": "Pnma", "cell": {"a": 5.609, "b": 7.669, "c": 5.349}, "sites": [["Gd", "4c", 0.0629, 0.25, 0.4846], ["Fe", "4a", 0, 0, 0], ["O", "4c", 0.4569, 0.25, 0.6116], ["O", "8d", 0.1979, 0.5521, 0.696]]}}, "values": {"volume_Å3_per_atom": 11.47, "density_g_per_cm3": 7.56, "formation_energy_eV_per_atom": -2.756, "cohesive_energy_eV_per_atom": 6.2, "band_gap_eV": 1.67, "least_direct_gap_eV": 1.67, "magnetic_order": "antiferromagnetic", "net_spin_moment_μB_per_formula_unit": 0.0, "largest_atomic_spin_moment_μB": 6.85}, "measured": ["Measured at an unlisted temperature: a = 5.609 Å, b = 7.669 Å and c = 5.349 Å (Blasco et al., Journal of Solid State Chemistry 179, 898, 2006; COD 1528359). The relaxed volume is 0.3% smaller. In the measured cell, the relaxed fractional coordinates put every atom within 0.08 Å of its measured place."], "notes_on_the_results": {"notes": ["Relaxed GdFeO₃: space group Pnma, 20 atoms in the primitive cell, 11.47 Å³ per atom, 7.56 g/cm³", "Neighbours: Gd has 8 O at 2.28 to 2.69 Å [1 more O at 3.17 Å]. Fe has 6 O (2 at 2.00, 2 at 2.01 and 2 at 2.03 Å) [FeO₆ octahedron]. O1 has 2 Fe at 2.00 Å (146° apart) and 2 Gd at 2.28 and 2.34 Å. O2 has 2 Fe at 2.01 and 2.03 Å (147° apart) and 3 Gd (1 at 2.32, 1 at 2.52 and 1 at 2.69 Å). The shortest Gd–Fe distance is 3.10 Å, Gd–Gd 3.75 Å and Fe–Fe 3.83 Å.", "Formation energy: −2.756 eV per atom, from ferromagnetic hcp Gd (space group P6_3/mmc), ferromagnetic bcc Fe (space group Im-3m) and O₂ molecules.", "Magnetism: undecided, since the lowest states are too close to rank with confidence. One has a net moment of 3.5 μB per formula unit, and the results here are for another, which is antiferromagnetic, with no net moment. Fe spins are opposed in all of the Fe–Fe pairs at 3.83 Å and in all at 3.87 Å. Gd spins are opposed in all of the Gd–Gd pairs at 3.75 Å and in all at 3.90 Å. The spins form (011) layers 1.2 Å apart, two up and two down. The pairs of Fe spins that O bridges at over 140° are Fe–O–Fe at 3.83 Å (146°) and 3.87 Å (147°), all opposed. The moments within atomic spheres, whose radii are about 0.4 of each atom's shortest bond and so grow with it, are Gd ±6.85, Fe ±3.80 μB.", "This is the lowest state found from 37 collinear starts. On the structure relaxed from parallel spins, rougher runs with fewer k-points give the states these energies in meV per Gd or Fe atom, by the share of pairs that are opposed: this order (all of Fe–Fe at 3.85 Å, all at 3.89 Å, all of Gd–Gd at 3.77 Å and all at 3.92 Å), −145; all of Fe–Fe at 3.85 Å, all at 3.89 Å, all of Gd–Gd at 3.77 Å and none at 3.92 Å, −145; all of Fe–Fe at 3.85 Å, all at 3.89 Å, half of Gd–Gd at 3.77 Å and half at 3.92 Å, −145; Fe opposed to Gd, −16.1; parallel, 0. With each relaxed and with the full k-points, this state lies 150 meV per Gd or Fe atom below parallel spins. The list leaves out further states, from −145 up.", "Band gap (r²SCAN): 1.67 eV, direct, at the zone-boundary point k = (0, 0.5, 0.5). Here k is in the reciprocal axes of the conventional cell."]}, "run_times": {"this_calculation": ["r²SCAN single point, 6 runs (20 atoms, spin-polarised): from 30 s to 71 s (both of those: 72 k-points, light settings) on 4 vCPUs, summing to 5.1 min.", "r²SCAN single point, 37 runs (spin-polarised): from 12 s (20 atoms, 72 k-points, light settings) to 2.2 min (20 atoms, 180 k-points) on 16 vCPUs, summing to 21 min.", "r²SCAN relaxation, 3 runs (20 atoms, spin-polarised): from 77 s (180 k-points, 6 steps) to 3.0 min (36 k-points, 8 steps) on 16 vCPUs (AMD EPYC), summing to 5.5 min.", "r²SCAN single point with band energies, 2 runs (20 atoms, 180 k-points, spin-polarised): 56 s (bands at 20 k-points) and 93 s (bands at 102 k-points) on 16 vCPUs (AMD EPYC).", "Together these used 8.0 vCPU-hours."]}}